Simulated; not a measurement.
{"film": "amorphous Ga–Zn oxide (Ga:Zn = 1:1)", "defect": "one H in an oxygen vacancy", "series": "Single H atoms in oxygen vacancies in amorphous Ga–Zn oxide (Ga:Zn = 1:1), from site to site", "method": "Plane-wave PAW DFT in our DFT code, at the one k-point (¼, ¼, ¼) and at the film's own fixed lattice. r²SCAN found the structures, with the middle of a smooth cutoff at 330 eV in the searches and then at 540 eV. HSE06, DD-PBE0 and HISS are single points at those structures, at 510 eV. DD-PBE0 has 1/ε∞ = 0.306 of exact exchange, by the film's calculated ε∞, and HISS is a double range-separated hybrid. An even number of electrons was relaxed without spin, and then tested for a lower magnetic state in r²SCAN, but in the hybrids only at saddles with a narrow gap. \"HSE06, relaxed\" is no single point, but has each structure converged again in HSE06. At each charge DFT relaxed starting structures about the site, and for a full shell that stayed there a learned potential proposed more. The lowest form at the site was taken, which needn't be the lowest in the cell. Where hops were searched, it then settled, step by step, into any lower minimum that it reaches with its electrons kept, either over less than 0.2 eV or, if that minimum is no hop away, by a way no higher than its lowest hop. Values are for the settled form unless they say otherwise. Only forms with the H on metal were searched, and a hydroxyl beside trapped electrons may lie lower. Further electrons count as the defect's if a metal within 4.2 Å of the H has a good share of them, so their trap may be a new bond beside it. Some starts at −1 moved metals or an O by 1 to 3 Å to make room for one, and how fast such a form arises is unknown. The learned potential followed up only the first round of those starts, and only where that gave a new or lower form. A formation energy has the Fermi level at the conduction edge, counts O from ½O₂ and H from ½H₂ at rest, and has Kumagai and Oba's correction for a charge's images. A level (q/q′) is the Fermi level at which those charges tie. Levels are counted from the same method's conduction edge in the perfect cell, with its atoms at rest, so a negative one is in the gap and a positive one in the band. That edge is at Γ, from a 2×2×2 mesh. Electrons that spread over more than a quarter of the atoms are the band's, and give no value. Atoms' shares and charges, lengths and harmonic wavenumbers are r²SCAN's. A free energy adds the ideal gas and three modes for each atom that comes or goes, and no other change in the film's vibrations or edges. To see whether the glass itself had relaxed, each full shell's form was undone, with any missing O put back in the best of up to 25 holes. A form one hop away wasn't, and may include such a gain. It's the end of one of the lowest few hops, and others may end lower. In, Ga and Zn count as bonded to O within 2.65, 2.35 and 2.5 Å, and to H within 2.45, 2.2 and 2.25. A bond to O is broken or made if it passes that by 0.15 Å on both sides. Coordinates are in Å from the O, the vacant site, the H or the middle of two H.", "film's_making": "The film is modelled by 8 cubic, periodic and stoichiometric cells of 162 atoms, with no surface and no hydrogen of their own. A learned potential cooled each from a melt, at 10 K/ps from 1,900 to 700 K, at no pressure. r²SCAN relaxed the cells to zero pressure, though a cube keeps a shear stress of about 1 GPa, and aged them: it put a vacancy (neutral, and +2) or a proton at each O, or a hydride beside each metal atom, relaxed, undid that and relaxed again, and kept any form that was over 0.04 eV lower with no O–O or metal–metal bond. A wider search can still find lower ones. A sputtered or ALD film isn't made so, and its structure may differ.", "known_errors": "At 34 sites r²SCAN's search was repeated with twice the effort and another seed. Of their 60 forms, 49 kept their energy within 0.05 eV. Seven came out lower, by up to 0.4 eV (about 30% of r²SCAN's gap), and four higher, by up to 0.75. Forms in five compositions were relaxed again in cells eight times as large, in r²SCAN at the lower cutoff and with no new search. Some bare vacancies then gave their electrons to the band, and fell by 0.4 to 1.5 eV (30% of r²SCAN's gap or more), so the small cell can hold forms that a film wouldn't. They were all three neutral ones whose filled level lay within 0.3 eV of the conduction edge, three of 13 from there to 0.7, and seven of nine at +1 within 0.6, but none of 13 deeper forms. With electrons kept at the defect, 39 levels moved by 0.05 eV (root mean square; 4% of that gap), and 81 formation energies by 0.06, but 20 others, in which more than five atoms move over 0.5 Å, by 0.18 (15%). At the same structures, 16 r²SCAN levels differed in VASP by 0.04 eV, and 40 formation energies by 0.07 (root mean squares; 3 and 5% of the gap). From each method's conduction edge, 29 levels lay on average 0.57 eV higher in r²SCAN than in the RPA with G₀W₀'s edge, and 0.40 higher in HSE06 (19 and 14% of G₀W₀'s gap). DD-PBE0's and HISS's differed from the RPA's by 2 and 5% of it (root mean squares), though their gaps are 17% wider. Those tests were made before starts that rearrange the film were added at −1. With about twice the starts, that form's energy then stayed within 0.05 eV at 11 of 16 sites, fell at two, by up to 0.7 eV (about half of r²SCAN's gap), and rose at three, by up to 0.5. In cells eight times as large, 20 forms with two electrons trapped beside one H were relaxed again too. Five of the nine whose filled level lay over r²SCAN's conduction edge or within 0.3 eV of it gave them to the band, but none of 11 deeper ones. With their electrons kept, their levels moved by 0.05 eV (root mean square; 3% of r²SCAN's gap). ", "lab_check": "We found no measured thermodynamic level or formation energy of this defect in an amorphous film, so those and their trends with composition are unchecked. In crystalline ZnO, r²SCAN makes H on an O site a shallow donor, as is observed. Five of hydrogen's harmonic wavenumbers in crystalline ZnO and In₂O₃ were 5.3% from measured ones in r²SCAN (root mean square, with the stretches' anharmonicity taken out), which just misses our bar of 5%. This defect's two were 8% low and 5% high. HSE06's gap of amorphous InGaZnO₄ is 21% under measured ones, and DD-PBE0's and HISS's are 8 to 9% over.", "cell": {"atoms": "Ga36 Zn36 O90", "side_Å": 12.71, "film's_density_g/cm³": 5.17}, "site": "cell 3, site 128 (GaZn3), an O that was chosen at random, apart from its cell's others", "that_O_in_the_perfect_film": {"its_metals_(and_how_many_O_each_has)": "Zn at 1.90 Å (3 O), Ga at 1.97 Å (5 O), Zn at 2.01 Å (4 O), Zn at 2.03 Å (4 O)", "Bader_charge_e": -1.29, "electron's_potential_energy_over_the_mean_at_O_eV": -0.25, "atoms_within_3.5_Å_xyz": "O 0.00 0.00 0.00; Zn -1.18 -0.64 -1.35; Ga 1.64 -1.09 0.05; Zn -0.20 2.00 0.15; Zn -0.73 -0.24 1.88; O 2.44 0.63 0.90; O 0.31 -1.86 2.22; O 2.56 -0.36 -1.44; O -2.55 -0.54 1.47; O 1.16 -2.65 -0.80; O -2.04 2.27 0.77; O -2.93 0.28 -1.34; O -0.12 2.82 -1.58; Ga -3.15 0.85 0.44; Ga 1.67 1.37 2.50; O -0.99 -2.19 -2.33; O 0.65 2.88 1.62; O -0.04 0.99 3.25"}, "cell's_gap_eV": {"r²SCAN": 1.62, "HSE06": 2.84, "DD-PBE0": 4.11, "HISS": 3.76, "HSE06, relaxed": 2.87}, "calculated_static_permittivity_in_the_correction": 10.8, "charges": [{"charge": "+1", "starting_structures": "28", "hydrogen_is": "H on metal", "hydrogen": [{"nearest_O_Å": 2.258, "its_metals": "Zn at 1.54 Å (2 O), Zn at 1.79 Å (4 O)", "Bader_charge_e": -0.41}], "from_the_chosen_site_Å": 0.93, "film's_change": {"furthest_move": "O by 1.43 Å", "move_over_0.5_Å": "2 O and 1 Zn", "bonds_broken": "1 Ga–O and 2 Zn–O", "bonds_made": "3 Zn–O"}, "atoms_within_3.5_Å_xyz": "H 0.00 0.00 0.00; Zn -0.83 -0.99 -0.84; Zn 0.26 1.53 0.90; O 1.43 -0.17 1.74; O 0.39 2.44 -0.83; O -2.68 -0.21 -0.67; Ga 2.13 -1.60 0.82; Zn -0.29 -0.68 2.70; O -1.60 1.78 1.49; O 1.01 -0.05 -2.75; Ga -2.71 0.36 1.12; O 2.88 -0.61 -0.59; O -2.04 -1.02 2.13; Ga 1.13 1.73 -2.34; O -0.66 -2.65 -1.59; O 1.50 -3.05 -0.04", "H's_wavenumbers_cm⁻¹": [1991, 674, 496], "formation_energy_eV": {"r²SCAN": 3.86, "HSE06": 4.01, "DD-PBE0": 4.59, "HISS": 4.62, "HSE06, relaxed": 4.03}, "of_which_the_images'_correction_in_r²SCAN_eV": 0.11, "to_add_for_a_free_energy_eV": {"note": "Those two gases can't be in equilibrium together. In H₂, water sets a far lower potential for O, which wasn't calculated."}}, {"charge": "0", "starting_structures": "12, of which 2 gave electrons to the conduction band", "hydrogen_is": "H on metal", "hydrogen": [{"nearest_O_Å": 2.691, "its_metals": "Zn at 1.68 Å (3 O), Zn at 1.73 Å (3 O)", "Bader_charge_e": -0.45}], "trapped_electrons": {"of_the_highest_filled_level": "Ga with 4 O has 37% (and gains 0.61 e)"}, "from_the_chosen_site_Å": 0.56, "film's_change": {"furthest_move": "O by 3.84 Å", "move_over_0.5_Å": "5 O and 2 Zn", "bonds_broken": "3 Ga–O and 3 Zn–O", "bonds_made": "2 Ga–O and 4 Zn–O"}, "trapped_electrons'_Kohn–Sham_level_eV": {"r²SCAN": -0.3, "HSE06": -0.91, "DD-PBE0": -2.01, "HISS": -1.49, "HSE06, relaxed": -0.94}, "formation_energy_eV": {"r²SCAN": 4.74, "HSE06": 4.7, "DD-PBE0": 4.82, "HISS": 5.12, "HSE06, relaxed": 4.7}}, {"charge": "−1", "starting_structures": "107, of which 30 gave electrons to the conduction band, 6 trapped their charge elsewhere in the film and 8 went to another place or bonding", "hydrogen_is": "H on metal", "hydrogen": [{"nearest_O_Å": 2.641, "its_metals": "Zn at 1.69 Å (3 O), Zn at 1.72 Å (3 O)", "Bader_charge_e": -0.44}], "trapped_electrons": {"of_the_highest_filled_level": "Zn with 2 O has 21% (and gains 0.54 e), Zn with 3 O has 17% (and gains 0.42 e), Zn with 3 O has 11% (and gains 0.26 e)", "closest_of_those_metals": "Zn–Zn at 2.44 Å, against 3.08 in the perfect film"}, "from_the_chosen_site_Å": 0.5, "film's_change": {"furthest_move": "O by 3.54 Å", "move_over_0.5_Å": "6 O and 4 Zn", "bonds_broken": "1 Ga–O and 8 Zn–O", "bonds_made": "3 Ga–O and 4 Zn–O"}, "atoms_within_3.5_Å_xyz": "H 0.00 0.00 0.00; Zn -0.05 1.69 0.04; Zn -0.44 -0.43 1.61; Ga 1.72 -1.76 -0.15; O 2.54 0.14 0.70; O 0.78 -2.05 1.74; O -2.31 -0.46 1.70; O -1.83 2.17 0.63; O 0.19 2.50 -1.70; O 0.51 -2.72 -1.27; O 0.94 2.55 1.46; Ga -2.97 0.75 0.49; O 2.64 -0.88 -1.54; O 0.32 0.63 3.11; Ga 1.99 1.02 2.30; O -2.99 0.38 -1.30; Zn -1.57 -2.75 -1.02", "H's_wavenumbers_cm⁻¹": [1327, 1150, 684], "trapped_electrons'_Kohn–Sham_level_eV": {"r²SCAN": -0.89, "HSE06": -1.62, "DD-PBE0": -2.72, "HISS": -2.18, "HSE06, relaxed": -1.58}, "formation_energy_eV": {"r²SCAN": 4.52, "HSE06": 4.27, "DD-PBE0": 3.93, "HISS": 4.51, "HSE06, relaxed": 4.24}, "of_which_the_images'_correction_in_r²SCAN_eV": 0.09, "to_add_for_a_free_energy_eV": {"note": "Those two gases can't be in equilibrium together. In H₂, water sets a far lower potential for O, which wasn't calculated."}}], "level_(+1/−1)_from_the_conduction_edge_eV": {"r²SCAN": 0.33, "HSE06": 0.13, "DD-PBE0": -0.33, "HISS": -0.05, "HSE06, relaxed": 0.11}, "stable_charge_at_the_conduction_edge,_before_any_hop": {"r²SCAN": "+1", "HSE06": "+1", "DD-PBE0": "−1", "HISS": "−1", "HSE06, relaxed": "+1"}, "those_methods_agree_on_it": false, "formation_energy_of_this_site's_vacancy_with_no_H,_before_any_settling_elsewhere,_by_charge_eV": {"+2": {"r²SCAN": 4.28, "HSE06": 4.69, "DD-PBE0": 5.8, "HISS": 5.69}, "0": {"r²SCAN": 4.14, "HSE06": 3.99, "DD-PBE0": 4.14, "HISS": 4.51, "HSE06, relaxed": 3.98}}, "energy_of_filling_it_from_H₂,_for_each_H,_with_electrons_at_the_conduction_edge_eV": {"from charge 0 to +1": {"r²SCAN": -0.29, "HSE06": 0.02, "DD-PBE0": 0.44, "HISS": 0.12, "HSE06, relaxed": 0.04}, "from charge +2 to +1": {"r²SCAN": -0.43, "HSE06": -0.68, "DD-PBE0": -1.21, "HISS": -1.07}}, "notes": ["At charge 0, in r²SCAN, the highest filled level lies over the conduction edge or within 0.6 eV of it, so in a larger cell the band may take its electrons.", "At charge −1, the film doesn't go back once the defect is undone, but in r²SCAN stays 1.10 eV over where it began."], "note_on_the_runs": "A run of rough relaxations has up to four, with the time of all and the steps of the longest.", "run_times": ["rough r²SCAN relaxations of a search, in our DFT code, 76 runs (162 atoms): 107 to 2,648 s each on 4 vCPUs (AMD EPYC, AMD EPYC 9755, Intel Xeon).", "relaxations with a learned potential, and not DFT, 2 runs (162 atoms): 6 s each on one shared H100.", "r²SCAN relaxation and single point, in our DFT code, 6 runs (162 atoms): 157 to 684 s each on 8 vCPUs (AMD EPYC, AMD EPYC 9755, Intel Xeon).", "single points in HSE06, DD-PBE0, HISS, with the search for lower states, in our DFT code, 5 runs (162 atoms): 38 to 96 s each on one H100.", "HSE06 relaxation and single point, in our DFT code, 5 runs (162 atoms): 20 to 36 s each on one H100.", "r²SCAN force constants by finite differences, in our DFT code, 3 runs (162 atoms): 163 to 242 s each on 8 vCPUs (AMD EPYC, AMD EPYC 9755).", "the molecule O₂ in each method, in our DFT code (2 atoms): 79 s on one H200.", "the molecule H₂ in each method, in our DFT code (2 atoms): 50 s on one H200.", "single points in r²SCAN, HSE06, DD-PBE0, HISS, with the search for lower states, in our DFT code (162 atoms): 125 s on one H100.", "single points in HSE06, with the search for lower states, in our DFT code (162 atoms): 37 s on one H100."]}